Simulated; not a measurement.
{"formula": "VMoIr2", "space_group": "P4/mmm", "property": "optical response and colour of a metal", "method": {"name": "r²SCAN", "program": "dft", "known_error": "In our tests on 21 metals, its reflectance near 633 nm missed the measured one by 4 percentage points in the median, but by 19 to 28 in copper, TiN and AuAl₂, and in an earlier test by 38 in VN."}, "notes": ["The spectrum is that of independent particles, without local fields or spin–orbit coupling. The free electrons' damping isn't calculated, but taken as 0.1 eV. The transitions between bands are smeared by 0.1 eV, and their lifetimes, which would smooth peaks and dips, are left out.", "A reflectance is a flat surface's at normal incidence, and the colour is that of its mirror reflection in daylight. They and ε are means over polarisations. The film is free-standing and has that mean ε, and the sunlight is AM1.5G. The sphere is far smaller than the wavelength, and a value for a range is a mean over photon energy. The dip is the lowest clear local minimum from 390 to 750 nm, and its place is only rough.", "The lowest plasmon is taken as the first energy at which ε₁ rises through zero with an ε₂ under 2, or under 5 if that zero is sharp. The strongest peak of energy loss can lie far higher. Over 8 eV ε₁ often grazes zero, so the plasmon can be many eV wide, and another zero could have counted. Its energy hasn't been tested against measurement."], "values": {"unscreened_plasma_energy_of_free_electrons_eV": 7.26, "least_unscreened_plasma_energy_over_polarisations_eV": 7.06, "polarisation_of_plasmon_and_onset": "none, as they are those of the mean ε", "lowest_plasmon_eV": 12.98, "interband_onset_eV": null, "reflectance_percent": {"450 nm": 63, "550 nm": 63, "633 nm": 60, "650 nm": 60}, "permittivity_at_633_nm": {"ε1": 6.9, "ε2": 35}, "dip_in_reflectance": {"wavelength_nm": 690, "reflectance_percent": 59}, "interband_ε2": {"0.5 eV": 33, "0.75 eV": 20, "1 eV": 25, "1.25 eV": 37, "1.5 eV": 33, "2 eV": 35, "3 eV": 27, "5 eV": 12}, "colour_CIELAB": {"L*": 83, "a*": -2, "b*": 0, "C*": 2}, "sunlight_absorbed_by_an_opaque_piece_percent": 34, "daylight_through_a_10_nm_film_percent": 11, "width_of_hyperbolic_range_eV": 0.0, "absorption_of_a_small_sphere_in_water_um2_per_um3": {"400 to 700 nm": 7.9, "700 to 1350 nm": 4.0}, "mean_interband_ε2_from_800_to_2500_nm": 29}, "structure": {"cell": {"a": 3.865, "c": 3.806}, "sites": [["V", "1a", 0, 0, 0], ["Mo", "1c", 0.5, 0.5, 0], ["Ir", "2e", 0, 0.5, 0.5]], "relaxed_in": "r²SCAN", "starting_structure": "a calculated one from the Alexandria database"}, "ground_state": {"method": "r²SCAN", "program": "dft", "energy_above_hull_meV_per_atom": 53, "magnetic_order": "none"}, "notes_on_the_results": {"notes": ["The free electrons' plasma energy is 7.26 eV (7.4 across c and 7.1 along c). The mean ε₁ first rises through zero at 1.55 eV, but with an ε₂ of 33 that is too damped to count as a plasmon. The lowest zero that is sharp, or has little loss, is the plasmon at 12.98 eV.", "Up to 8 eV, the mean ε₂ of the transitions between bands has a local peak of 38 at 2.2 eV. It is already over 1 at 0.3 eV, the lowest energy that is looked at, so no onset is given. A clear window, in which it stays under 1 just above the plasmon, is looked for only where the plasmon lies under 5 eV.", "The absorption of a small sphere of it in water has no strong, clear peak between 0.5 and 5 eV, but rises to 37 μm² per μm³ by 5 eV. The sphere's plasmon needs ε₁ near −3.5 and a small ε₂.", "From 1.20 eV to 1.71 eV, ε₁ is negative for one polarisation and positive for another, and that is the widest of several such stretches. But to count as hyperbolic it has to be larger in size than ε₂ in both, and no such range is 0.05 eV wide. Within that stretch it comes nearest at 1.41 eV, where ε is −6.2 + 42i across c and 4.2 + 28i along c."]}, "run_times": {"this_property": ["r²SCAN single point with independent-particle optics (4 atoms, 1,008 k-points, 252-point k-mesh for the optics, 71 bands, k·p interpolation between the k-points): 42 s on 4 vCPUs (AMD EPYC)."]}}